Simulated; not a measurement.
{"formula": "AlF3", "space_group": "P4/mbm", "property": "effective masses", "method": {"name": "r²SCAN without spin–orbit coupling or phonons, as the bare bands' conductivity masses, averaged over each edge's carriers at 300 K", "program": "The DFT code and BoltzTraP2 26.3.1", "known_error": "We have no test on bands as narrow as its holes', whose masses depend strongly on the functional, and whose real carriers often hop as small polarons, while in our tests the electrons' masses of 12 semiconductors were 8% off HSE06's."}, "notes": ["A carrier's mass is the harmonic mean over directions.", "The distance to the next band is the least at one k-point, among the states within 0.1 eV of the edge.", "The remaining notes are on the crystal's structure and ground state.", "The gap of a halide in r²SCAN is typically 25 to 35% too narrow, by our tests."], "structure": {"cell": {"a": 11.488, "c": 3.597}, "sites": [["Al", "2c", 0, 0.5, 0.5], ["Al", "8j", 0.0759, 0.208, 0.5], ["F", "2d", 0, 0.5, 0], ["F", "4h", 0.2845, 0.7845, 0.5], ["F", "8i", 0.0773, 0.2085, 0], ["F", "8j", 0.0002, 0.3446, 0.5], ["F", "8j", 0.0671, 0.8588, 0.5]], "relaxed_in": "r²SCAN", "starting_structure": "a calculated one from the Materials Project"}, "values": {"electron_mass_mₑ": 0.58, "electron_density_of_states_mass_mₑ": 0.58, "effective_density_of_conduction_states_at_300_K_per_cm3": 1.1e+19, "conduction_bottom_at": "Γ", "distance_to_the_next_conduction_band_eV": 1.01, "hole_mass_mₑ": 3.6, "hole_masses_by_direction_mₑ": {"in the ab plane": 7.6, "along c": 1.8}, "hole_density_of_states_mass_mₑ": 9.6, "effective_density_of_valence_states_at_300_K_per_cm3": 7.4e+20, "valence_top_at": "Z", "distance_to_the_next_valence_band_eV": 0.0}, "ground_state": {"method": "r²SCAN", "program": "dft", "energy_above_hull_meV_per_atom": 15, "magnetic_order": "none"}, "notes_on_the_results": {"notes": ["Two bands meet at the valence top.", "The remaining notes are on the crystal's structure and ground state.", "The crystal lies 15 meV per atom above another structure of this formula, a measured one (COD 1000467) in space group R-3c."]}, "run_times": {"this_property": ["r²SCAN single point with band energies, 6 runs (40 atoms, 20 k-points): from 10 s (bands at 21 k-points) to 52 s (bands at 320 k-points) on 16 vCPUs (AMD EPYC), summing to 3.3 min.", "BoltzTraP2, band interpolation and Boltzmann transport (40 atoms, 16 bands, 328 irreducible k-points): 8 s on 4 vCPUs (AMD EPYC).", "Together these used 53 vCPU-minutes."]}}